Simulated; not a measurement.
{"formula": "BaYb2CuO5", "space_group": "Pnma", "property": "a calculation that gave no result", "of": "relaxed structure and ground state", "method": {"name": "BEEF-vdW", "program": "VASP 6.6.1", "in_general": "The crystal is relaxed with density functional theory in VASP, a plane-wave PAW code, using BEEF-vdW, a nonlocal van der Waals functional that was trained on molecules, solids and surfaces, with spin. DFT starts from a learned potential's guess (PET-MAD or PET-OMat) where that lies near the starting structure, and from the starting structure too where the guess goes far. A few collinear magnetic orders are tried wherever a moment survives, and the relaxation keeps the starting symmetry unless such an order lowers it. All this is at 0 K, for perfectly ordered crystals, without zero-point energy, spin–orbit coupling or a Hubbard U. VASP gives the energies, forces and stresses, and our own optimiser moves the atoms and the cell, with the stress corrected for the finite cutoff."}, "notes": ["Its times may leave out other runs that it had begun."], "structure": {"relaxed_in": null, "starting_structure": "a measured one from the Crystallography Open Database", "before_relaxation": {"space_group": "Pnma", "cell": {"a": 12.065, "b": 5.615, "c": 7.057}, "sites": [["Ba", "4c", 0.0952, 0.25, 0.0708], ["Yb", "4c", 0.2116, 0.25, 0.6176], ["Yb", "4c", 0.4262, 0.25, 0.8972], ["Cu", "4c", 0.3406, 0.25, 0.2874], ["O", "4c", 0.3989, 0.25, 0.5847], ["O", "8d", 0.0671, 0.5065, 0.6649], ["O", "8d", 0.2279, 0.0025, 0.3594]]}}, "notes_on_the_results": {"notes": ["It was stopped before it finished."]}, "run_times": {"this_calculation": ["The learned potential PET-MAD, first guess at the structure, which DFT may not use (36 atoms): 11 s on 4 vCPUs (Intel Xeon).", "VASP, BEEF-vdW single point (36 atoms, 12 k-points, spin-polarised, light settings): 91 min on 32 vCPUs (AMD EPYC).", "The learned potential PET-OMat, finite-difference Hessian to precondition DFT's relaxation (36 atoms): 10 s on 4 vCPUs (Intel Xeon).", "VASP, BEEF-vdW relaxation, unfinished (36 atoms, 48 k-points, spin-polarised): 5.0 h on 32 vCPUs (AMD EPYC).", "Together these used 208 vCPU-hours."]}}